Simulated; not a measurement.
{"formula": "CoNi2Zn", "space_group": "P4/mmm", "property": "relaxed structure and formation energy", "method": {"name": "r²SCAN", "program": "dft", "known_error": "On magnetic metals in our tests, it missed measured formation enthalpies by 0.08 eV per atom and volumes by 2% on average. Its competing phases and elements may have used any of our builds. Put on one zero, their energies agreed within 0.13 meV per atom in nine of ten, but about one magnetic run in fifty ended in another state."}, "notes": ["A learned potential took the relaxation's first steps, and DFT finished it. No distortion of lower symmetry was looked for, except any that an order of spins or orbitals brings, so the crystal may be unstable against one.", "The hull is built from a list of measured and predicted phases of these elements, in the same method. Most of those were relaxed by a learned potential and then loosely by DFT, which in a few left the potential's cell as it was.", "In our tests the cohesive energies of 22 transition metals missed by 0.4 eV per atom on average, and a compound carries its elements' errors in proportion.", "The states at the Fermi level are averaged over about 0.1 eV.", "The formation energy is relative to ferromagnetic fcc Co (lower in r²SCAN than its usual form), ferromagnetic fcc Ni and hcp Zn.", "r²SCAN puts the magnetic metals Cr, Fe and Co too low in energy beside many of their compounds, so one that has been made can seem unstable, most of all where that element is among its competing phases. In our tests, the formation energies of CoSb, Co₂P, Zr₂Co, HfCo₂, FeGe, FeSi and Cr₃Si lay about 0.1 to 0.2 eV per atom above measured ones, but those of Pt's alloys with Cr or Fe (CrPt₃, FePt, FePt₃ and Fe₃Pt) lay about as far below.", "r²SCAN can give a metal moments that are too large, or that the real one lacks, and can choose the wrong order."], "structure": {"cell": {"a": 2.536, "c": 6.92}, "sites": [["Co", "1a", 0, 0, 0], ["Ni", "2h", 0.5, 0.5, 0.2404], ["Zn", "1b", 0, 0, 0.5]], "relaxed_in": "r²SCAN", "before_relaxation": {"source": "a calculated one from the Alexandria database", "space_group": "P4/mmm", "cell": {"a": 2.566, "c": 6.997}, "sites": [["Co", "1a", 0, 0, 0], ["Ni", "2h", 0.5, 0.5, 0.2393], ["Zn", "1b", 0, 0, 0.5]]}}, "values": {"formation_energy_eV_per_atom": -0.097, "energy_above_hull_meV_per_atom": 42, "cohesive_energy_eV_per_atom": 3.97, "band_gap_eV": 0.0, "states_at_fermi_level_per_eV_per_atom": 0.53, "unenhanced_sommerfeld_coefficient_mJ_per_K2_per_mol_of_atoms": 1.24, "density_g_per_cm3": 9.02, "volume_Å3_per_atom": 11.13, "magnetic_order": "antiferromagnetic", "kind_of_order_is_decided_in_this_method": true, "net_moment_μB_per_formula_unit": 0.0, "dimensions_of_bonding": 3, "is_polar": false, "nearest_neighbours_Å": {"Co–Ni": 2.45, "Zn–Zn": 2.54}, "neighbours": {"Co": "8 Ni at 2.45 Å and 4 Co at 2.54 Å [cuboctahedron]", "Ni": "4 Co at 2.45 Å, 4 Ni at 2.54 Å and 4 Zn at 2.54 Å [cuboctahedron]", "Zn": "4 Zn at 2.54 Å and 8 Ni at 2.54 Å [cuboctahedron]"}, "shortest_distances_of_other_pairs_Å": {"Co–Zn": 3.46}, "lowest_mixture_of_other_formulas": [{"formula": "CoNi", "space_group": "Pmma", "share_of_atoms": 0.5, "formation_energy_eV_per_atom": -0.024, "structure_is_from": "our own calculations"}, {"formula": "NiZn", "space_group": "P4/mmm", "share_of_atoms": 0.5, "formation_energy_eV_per_atom": -0.254, "structure_is_from": "the Materials Project"}], "energy_above_that_mixture_meV_per_atom": 42}, "notes_on_the_results": {"notes": ["Another structure of this formula, one built by analogy with a form of MnNi₂Zn, in space group Fm-3m, lies 45 meV per atom above the crystal."]}, "run_times": {"relaxation_and_ground_state": ["The learned potential PET-OMat, first guess at the structure, which DFT may not use (4 atoms): 7 s on 4 vCPUs (AMD EPYC).", "r²SCAN single point, 15 runs: from 6 s (4 atoms, 726 k-points, light settings) to 38 s (8 atoms, 384 k-points, spin-polarised, light settings) on 4 vCPUs (Intel Xeon), summing to 4.1 min.", "r²SCAN single point, 4 runs (spin-polarised): from 15 s (16 atoms, 192 k-points, light settings) to 40 s (16 atoms, 256 k-points, light settings) on 16 vCPUs (Intel Xeon), summing to 1.8 min.", "r²SCAN relaxation (4 atoms, 800 k-points, spin-polarised, 6 steps): 26 s on 4 vCPUs (Intel Xeon).", "r²SCAN relaxation, 4 runs (spin-polarised): from 19 s (8 atoms, 968 k-points, 5 steps) to 40 s (8 atoms, 980 k-points, 6 steps) on 16 vCPUs, summing to 1.8 min.", "r²SCAN single point (8 atoms, 400 k-points, spin-polarised, light settings): 24 s on 4 vCPUs (Intel Xeon).", "r²SCAN single point with band energies (8 atoms, 968 k-points, bands at 253 k-points, spin-polarised): 21 s on 16 vCPUs (AMD EPYC).", "Together these used 82 vCPU-minutes."]}}